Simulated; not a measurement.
{"formula": "Zr3AlN", "space_group": "Cmcm", "property": "dilute substitutional solute", "of": {"solute": "Mg"}, "method": {"name": "r²SCAN supercell, relaxed in a fixed cell and corrected for its strain", "program": "dft", "known_error": "In pure non-magnetic metals, plain r²SCAN missed 22 measured heats of solution by 0.13 eV on average and up to 0.5, 32 changes of volume by 0.6 Å³ and up to 3.8, with transition metals' the worst, and 18 bindings with a vacancy by 0.07 eV and up to 0.2, and all three heats at saturation were 0.3 to 0.7 eV too high; no compound was checked."}, "notes": ["One atom of Mg took the place of one of Al or Zr or N in a supercell of 60 atoms that repeats every 10.1 Å, and the atoms were relaxed in the fixed cell. Each of four unlike sites was calculated.", "An element's sites are numbered in the order in which the structure lists them."], "values": {"replaces": "Al", "heat_of_solution_from_its_element_eV": 0.33, "chemical_potential_of_the_replaced_atom_for_that_heat_from_its_element_eV": -1.34, "heat_of_solution_at_saturation_eV": 0.38, "change_of_volume_Å3_per_solute_atom": 4.5}, "structure": {"cell": {"a": 3.37, "b": 11.54, "c": 8.996}, "sites": [["Zr", "4c", 0, 0.0451, 0.25], ["Zr", "8f", 0, 0.3733, 0.0422], ["Al", "4c", 0, 0.7474, 0.25], ["N", "4a", 0, 0, 0]], "relaxed_in": "r²SCAN", "starting_structure": "a calculated one from the Materials Project"}, "ground_state": {"method": "r²SCAN", "program": "dft", "energy_above_hull_meV_per_atom": 0, "magnetic_order": "none"}, "notes_on_the_results": {"notes": ["Its heat of solution on Al is 0.33 eV, counted from hcp Mg (space group P6_3/mmc). That is for the growth of the host that favours the solute most, with a chemical potential, counted from the element at 0 K, of −1.34 eV for Al, in equilibrium with elemental Zr and solid Zr₂N from the Materials Project. The heat would be 1.14 eV on Zr1, 1.27 eV on Zr2 and 4.17 eV on N, in the growth that favours each. So those differences needn't be site preferences. The Mg prefers the site of Al to that of Zr1 by 1.25 eV where the host is grown poorest in Al, the site of Al to that of Zr1 by 0.16 eV where it is poorest in Zr, and the site of Al to that of Zr1 by 1.15 eV where it is poorest in N. At saturation the heat on Al is 0.38 eV, with chemical potentials, counted from the elements at 0 K, of −0.04 eV for Mg and −1.33 eV for Al, in equilibrium with solid Zr₂N from the Materials Project and solid MgZr from OQMD. That heat depends on how stable solid MgZr really is, for which only a predicted structure was used. The higher the heat at saturation, the less dissolves.", "With the Mg on Al, relaxing moves the nearest atoms: 9 Zr by 0.04 Å outwards on average; 2 Al by 0.04 Å inwards. The Mg stays on the site, and as nearest neighbours has 9 Zr at 2.93 to 3.46 Å and 2 Al at 3.33 Å. By the cell's stress and the host's bulk modulus, each atom of Mg would swell the crystal by 4.5 Å³, or 26% of a mean atom's volume. This state has no moments, and no run started with one on the solute.", "On Zr1 the Mg would change the volume by −0.9 Å³, and has 2 N at 2.34 Å. On Zr2 it would change the volume by −1.5 Å³, and has 2 N at 2.33 Å. On N it would change the volume by +20.1 Å³, and has 6 Zr at 2.59 Å.", "No site between the atoms was calculated. Each cell was relaxed again after the Mg had been pushed 0.3 Å off its place, so that no symmetry could hold it. That gained no more than 0.02 eV. A lower form may still have been missed. Zero-point motion and the entropy of vibrations are left out."]}, "run_times": {"this_property": ["Choice of a supercell: 2 s on 16 vCPUs (Intel Xeon).", "r²SCAN single point, 3 runs (10 atoms, 864 k-points): 15 to 42 s each on 4 vCPUs (AMD EPYC), summing to 99 s.", "r²SCAN relaxation in a fixed cell, 12 runs (60 atoms, 16 k-points): from 24 s (4 steps) to 62 s (6 steps) on 16 vCPUs (AMD EPYC), summing to 8.1 min.", "r²SCAN single point, 8 runs (60 atoms): from 37 s (16 k-points, spin-polarised) to 2.0 min (144 k-points) on 16 vCPUs, summing to 11 min.", "Together these used 5.1 vCPU-hours.", "Its runs, timed or not, include those on the perfect crystal, but not any shared ones behind its elements' energies and its competing phases."]}}